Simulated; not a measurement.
{"formula": "V6AuSn", "space_group": "Pm-3", "property": "plasma frequency and Fermi velocity", "method": {"name": "r²SCAN", "program": "The DFT code and BoltzTraP2 26.3.1", "known_error": "In our tests on 28 metals, its plasma frequencies missed the measured ones by 13% in the median and were mostly too high, most of all in the magnets Fe and FeSn, at 1.7 and 2.6 times the measured."}, "notes": ["BoltzTraP2 interpolated the bands from 742 irreducible k-points. The sums over the Fermi surface are at 300 K, without spin–orbit coupling, averaged over magnetic domains. The plasma frequency is Drude's, unscreened. All electrons are taken to have one mean free path λ, which isn't calculated. Correlations that make electrons heavier are left out.", "These are the figures of the magnetic order that is given, and can change much with that order.", "The remaining notes are on the crystal's structure and ground state.", "r²SCAN can give a metal moments that are too large, or that the real one lacks, and can choose the wrong order."], "caution": "The crystal's structure or ground state is in some doubt; see the notes after the results.", "structure": {"cell": {"a": 4.955}, "sites": [["V", "6f", 0.2459, 0, 0.5], ["Au", "1a", 0, 0, 0], ["Sn", "1b", 0.5, 0.5, 0.5]], "relaxed_in": "r²SCAN", "starting_structure": "a calculated one from the Open Quantum Materials Database"}, "values": {"plasma_frequency_eV": 1.76, "rms_fermi_velocity_1e5_m_per_s": 1.24, "resistivity_times_mean_free_path_1e-16_ohm_m2": 20.9}, "ground_state": {"method": "r²SCAN", "program": "dft", "energy_above_hull_meV_per_atom": 19, "magnetic_order": "antiferromagnetic"}, "notes_on_the_results": {"notes": ["On their own k-mesh, these sums have 1.17 states per eV and atom at the Fermi level.", "The remaining notes are on the crystal's structure and ground state.", "In its magnetic order, a distortion strains the crystal by up to 1.4% and shifts atoms by up to 0.04 Å, which is averaged out in the structure that is given."]}, "run_times": {"this_property": ["r²SCAN single point with band energies, 5 runs (8 atoms, 686 k-points, spin-polarised): from 25 s (bands at 112 k-points) to 58 s (bands at 742 k-points) on 16 vCPUs (AMD EPYC), summing to 3.4 min.", "BoltzTraP2, band interpolation and Boltzmann transport, 3 runs (8 atoms, 10 bands): from 8 s (112 irreducible k-points) to 11 s (742 irreducible k-points) on 4 vCPUs (AMD EPYC), summing to 27 s.", "Together these used 56 vCPU-minutes."]}}